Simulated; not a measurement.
{"formula": "Os2O5", "space_group": "C2/c", "property": "orbital make-up of the electronic states", "method": {"name": "r²SCAN, with Löwdin's projections of the states", "program": "our DFT code", "known_error": "In our tests on 61 crystals, our DFT code and VASP agreed within 0.05 eV on a centre and 1 point on a share nine times in ten, but another choice of orbitals often changes a share by 10 to 60% of itself, and typically moves a centre by 0.1 eV, or by 0.3 for an early metal's d and 0.7 for a metal's p."}, "notes": ["Our DFT code projects the states on free atoms' orbitals, made orthogonal by Löwdin's method, and our own script averages over energy, so counts and shares are approximate.", "A shell's centre is the mean energy of the middle 80% of its filled states, over all its element's atoms, and its marks are the means around their 10% and 90% points. Its count includes its share of the bonds, so a formally empty shell has one too.", "What a shell has below the lowest energy that is counted, as in the 2s bands of N, O and F, is left out, so its count can be short.", "Energies are from the valence-band top, and states are counted down to −12 eV. A shell may have gaps between its marks, so its centre is a mean and needn't be a level. Weight in a distant band can pull a mark far out, and the centre too.", "The shares of the highest filled and the lowest empty state are means over any states that are degenerate with them. Those within 0.3 eV can differ, since a flatter band nearby can outweigh that state.", "The rest of the states lies in shells that aren't named, such as most elements' outer s, or in no orbital, as between the atoms. Most metals' empty p shells aren't projected on, so their neighbours' counts and shares take in part of that weight.", "These states are calculated without spin–orbit coupling, which would split Os 5d, and could mix or swap the make-up of the band edges.", "The remaining notes are on the crystal's structure and ground state.", "The magnetic orders were compared without spin–orbit coupling, which is strong on Os, and can change which is lowest.", "r²SCAN can choose the wrong magnetic order, or give one to a crystal that really has none."], "caution": "The crystal's structure or ground state is in some doubt; see the notes after the results.", "values": {"filled_shells": {"Os 5d": {"electrons_per_atom": 5.4, "centre_eV": -4.73, "lower_mark_eV": -8.6, "upper_mark_eV": -0.6}, "O 2p": {"electrons_per_atom": 4.8, "centre_eV": -5.2, "lower_mark_eV": -8.4, "upper_mark_eV": -2.1}}, "shares_within_0.3_eV_of_the_valence_band_top_percent": {"Os 5d": 52, "O 2p": 45, "the rest": 2}, "shares_within_0.3_eV_of_the_conduction_band_bottom_percent": {"Os 5d": 66, "O 2p": 29, "the rest": 4}, "shares_of_the_highest_filled_state_percent": {"Os 5d": 50, "O 2p": 48, "the rest": 2}, "shares_of_the_lowest_empty_state_percent": {"Os 5d": 70, "O 2p": 24, "the rest": 6}}, "structure": {"cell": {"a": 12.352, "b": 4.736, "c": 5.319, "beta": 102.06}, "sites": [["Os", "8f", 0.141, 0.2443, 0.283], ["O", "4e", 0, 0.4087, 0.25], ["O", "8f", 0.104, 0.0633, 0.9679], ["O", "8f", 0.2015, 0.4193, 0.631]], "relaxed_in": "r²SCAN", "starting_structure": "a calculated one from the Open Quantum Materials Database"}, "ground_state": {"method": "r²SCAN", "program": "our DFT code", "energy_above_hull_meV_per_atom": 0, "magnetic_order": "antiferromagnetic"}, "notes_on_the_results": {"notes": ["The remaining notes are on the crystal's structure and ground state.", "Without a U, the gap in r²SCAN of a compound with moments on an open d shell can be several times too narrow."]}, "run_times": {"this_property": ["Our DFT code, r²SCAN single point with density of states (14 atoms, 294 k-points, 1,859-point k-mesh for the density of states, spin-polarised): 3.4 min on 16 vCPUs (Intel Xeon)."]}}